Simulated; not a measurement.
{"formula": "CuAg2Zn", "space_group": "P4mm", "property": "Bader charges", "method": {"name": "r²SCAN, with Bader's analysis of the density", "program": "our DFT code", "known_error": "In our tests on over 100 crystals, our DFT code's and VASP's mean charges of an element differed by 0.01 e in the median, and by about 0.3 e at most, in perchlorates, where our DFT code's match a calculation with all the electrons."}, "notes": ["Sites are numbered by element in the order of the structure's list, and are given only where an element's atoms differ by 0.05 e or more.", "A Bader charge is not an oxidation state: in a salt it's usually smaller, and in an alloy it also counts how the atoms share the space.", "Our own script averages the atoms' charges, and gives any maximum of the density on a bond between two like atoms of a non-metal or metalloid to those atoms.", "Electrons between the atoms, as in an electride, count as an atom's unless the density has a maximum there."], "values": {"mean_charges_e": {"Cu": -0.04, "Ag": -0.1, "Zn": 0.23}, "charges_of_unlike_sites_e": {"Ag1": -0.12, "Ag2": -0.07}, "mean_basin_volumes_Å3": {"Cu": 12.7, "Ag": 17.1, "Zn": 12.7}}, "structure": {"cell": {"a": 2.912, "c": 7.027}, "sites": [["Cu", "1a", 0, 0, 0], ["Ag", "1a", 0, 0, 0.4601], ["Ag", "1b", 0.5, 0.5, 0.7525], ["Zn", "1b", 0.5, 0.5, 0.2027]], "relaxed_in": "r²SCAN", "starting_structure": "a calculated one from the Alexandria database"}, "ground_state": {"method": "r²SCAN", "program": "our DFT code", "energy_above_hull_meV_per_atom": 53, "magnetic_order": "none"}, "repeats": [{"of": "Bader's analysis", "report": ["The program critic2 divided VASP's r²SCAN density of our DFT code's structure among the atoms by Bader's method.", "Bader charges, in e, as each element's mean: Cu −0.06, Ag −0.09 and Zn +0.24.", "Where an element's atoms differ, their charges by site are: Ag1 −0.12 and Ag2 −0.06."]}], "run_times": {"this_property": ["Our DFT code, r²SCAN single point with Bader charges (4 atoms, 3,468 k-points): 29 s on 4 vCPUs (AMD EPYC)."]}}